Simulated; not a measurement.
{"formula": "NbZn2", "space_group": "P6_3/mmc", "property": "electron–phonon coupling and superconductivity", "method": {"name": "Harmonic phonons and their coupling to the electrons by linear response in r²SCAN, without spin–orbit coupling, and then the isotropic Eliashberg equations, with an assumed μ* of 0.13, the conventional value (arXiv:cond-mat/9604124), which we take at the phonons' root mean square energy", "program": "dft", "known_error": "In our tests on 39 superconductors it gave 0.3 to 5.5 times the measured transition temperature, and typically 1.3 times, on 20 its λ was typically 1.5 times the value inferred from experiment, and a few metals that hardly superconduct, or don't, got transitions of up to 12 K."}, "notes": ["The mesh of phonons stands for a supercell 15 Å wide. The electrons' smearing of 0.4 eV, with which the phonons were calculated, can hide a weak charge-density wave. For the sums over the Fermi surface, the phonons and their coupling were interpolated onto a much denser mesh.", "A transition temperature of zero means that none was found down to 0.1 K."], "caution": "Some of these results are doubtful; see the notes after them.", "values": {"electron_phonon_coupling_lambda": 0.2, "lambda_by_the_element_that_moves": {"Nb": 0.08, "Zn": 0.12}, "three_lowest_branches_share_of_lambda_percent": 4, "most_strongly_coupled_share_of_the_zone_that_gives_half_of_lambda_percent": 43, "superconducting_temperature_K": 0.0, "superconducting_temperature_at_other_mu_star_K": {"0.10": 0, "0.16": 0}, "superconducting_temperature_anisotropic_K": 0.0, "sommerfeld_coefficient_with_phonon_enhancement_mJ_per_K2_per_mol_of_formula_units": 2.2, "states_of_both_spins_at_fermi_level_per_eV_per_atom": 0.26, "plasma_energy_eV": 2.5, "root_mean_square_fermi_speed_1e6_m_per_s": 0.36, "coupling_weighted_logarithmic_mean_phonon_energy_meV": 20, "coupling_weighted_root_mean_square_phonon_energy_meV": 21, "lambda_times_mean_square_phonon_energy_meV2": 89, "phonon_energy_below_which_half_of_lambda_lies_meV": 21, "highest_phonon_energy_meV": 40}, "structure": {"cell": {"a": 5.018, "c": 16.219}, "sites": [["Nb", "4e", 0, 0, 0.0909], ["Nb", "4f", "1/3", "2/3", 0.1568], ["Zn", "4f", "1/3", "2/3", 0.6268], ["Zn", "6g", 0.5, 0, 0], ["Zn", "6h", 0.8393, 0.6786, 0.25]], "relaxed_in": "r²SCAN", "starting_structure": "a measured one from the Crystallography Open Database"}, "ground_state": {"method": "r²SCAN", "program": "dft", "energy_above_hull_meV_per_atom": 0, "magnetic_order": "none"}, "notes_on_the_results": {"notes": ["The density of states is averaged over much less than 0.1 eV, and a mean over that range differs from it.", "With an eighth of the points on the mesh for the Fermi surface, λ comes out within 1%. The full mesh's density of states is within 3% of the converged one. The phonons' own mesh wasn't refined. The phonons were calculated directly at none of the wavevectors that would double the primitive cell, so an instability there could be missed."]}, "run_times": {"this_property": ["r²SCAN single point (24 atoms, 50 k-points): 18 s on 4 vCPUs (AMD EPYC).", "r²SCAN single point (24 atoms, 300 k-points): 12 s on 16 vCPUs (AMD EPYC).", "r²SCAN relaxation (24 atoms, 192 k-points, 3 steps): 12 s on 16 vCPUs (AMD EPYC).", "r²SCAN DFPT electron–phonon coupling with its ground state, Boltzmann resistivity and Eliashberg equations (24 atoms, 72 k-points, 9-point q-mesh, 1,944-point fine k- and q-mesh): 58 min on 60 vCPUs (Intel Xeon).", "Together these used 58 vCPU-hours."]}}